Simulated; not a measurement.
{"formula": "Fe4Co8Ga3Ge", "space_group": "R-3m", "property": "orbital make-up of the electronic states", "method": {"name": "r²SCAN, with Löwdin's projections of the states", "program": "our DFT code", "known_error": "In our tests on 61 crystals, our DFT code and VASP agreed within 0.05 eV on a centre and 1 point on a share nine times in ten, but another choice of orbitals often changes a share by 10 to 60% of itself, and typically moves a centre by 0.1 eV, or by 0.3 for an early metal's d and 0.7 for a metal's p."}, "notes": ["Our DFT code projects the states on free atoms' orbitals, made orthogonal by Löwdin's method, and our own script averages over energy, so counts and shares are approximate.", "A shell's centre is the mean energy of the middle 80% of its filled states, over all its element's atoms, and its marks are the means around their 10% and 90% points. Its count includes its share of the bonds, so a formally empty shell has one too.", "Energies are from the Fermi level, and states are counted down to −12 eV, or −17 for Ga 4s, Ga 4p, Ge 4s and Ge 4p. A shell may have gaps between its marks, so its centre is a mean and needn't be a level. Weight in a distant band can pull a mark far out, and the centre too.", "Densities of states are of both spins, and are converged to about 5%, except beside narrow peaks and in dips. Those at the Fermi level are averaged over about 0.1 eV, so beside a steep edge they take in its tail.", "The rest of the states lies in shells that aren't named, such as most elements' outer s, or in no orbital, as between the atoms. Most metals' empty p shells aren't projected on, so their neighbours' counts and shares take in part of that weight.", "The remaining notes are on the crystal's structure and ground state.", "r²SCAN can give a metal moments that are too large, or that the real one lacks, and can choose the wrong order."], "values": {"filled_shells": {"Fe 3d": {"electrons_per_atom": 6.6, "centre_eV": -3.28, "lower_mark_eV": -5.1, "upper_mark_eV": -1.6}, "Co 3d": {"electrons_per_atom": 7.9, "centre_eV": -2.16, "lower_mark_eV": -4.3, "upper_mark_eV": -0.7}, "Ga 4s": {"electrons_per_atom": 1.3, "centre_eV": -7.82, "lower_mark_eV": -9.7, "upper_mark_eV": -3.6}, "Ga 4p": {"electrons_per_atom": 2.8, "centre_eV": -4.05, "lower_mark_eV": -6.8, "upper_mark_eV": -1.3}, "Ge 4s": {"electrons_per_atom": 1.4, "centre_eV": -10.2, "lower_mark_eV": -11.7, "upper_mark_eV": -5.1}, "Ge 4p": {"electrons_per_atom": 3.3, "centre_eV": -4.79, "lower_mark_eV": -6.9, "upper_mark_eV": -1.7}}, "states_at_the_fermi_level_per_eV_per_atom": 0.26, "mean_states_per_eV_per_atom_in_ranges_from_the_fermi_level": {"−1.5 to 0 eV": 0.95, "−0.3 to 0 eV": 0.4, "0 to 0.3 eV": 0.19, "0 to 1.5 eV": 0.67}, "shares_at_the_fermi_level_percent": {"Co 3d": 55, "Ga 4p": 15, "Fe 3d": 11, "Ge 4p": 5, "Ga 4s": 2, "Ge 4s": 1, "the rest": 12}, "states_at_the_fermi_level_per_eV_per_atom_of_its_element": {"Fe 3d": 0.11, "Co 3d": 0.28, "Ga 4s": 0.032, "Ga 4p": 0.2, "Ge 4s": 0.032, "Ge 4p": 0.2}}, "structure": {"cell": {"a": 4.014, "c": 39.336}, "sites": [["Fe", "6c", 0, 0, 0.1243], ["Fe", "6c", 0, 0, 0.3749], ["Co", "6c", 0, 0, 0.0626], ["Co", "6c", 0, 0, 0.187], ["Co", "6c", 0, 0, 0.3126], ["Co", "6c", 0, 0, 0.4382], ["Ga", "3a", 0, 0, 0], ["Ga", "6c", 0, 0, 0.2501], ["Ge", "3b", 0, 0, 0.5]], "relaxed_in": "r²SCAN", "starting_structure": "a calculated one, made by putting other elements into a structure from the Materials Project or the Crystallography Open Database and relaxing it with the learned potential PET-OMat"}, "ground_state": {"method": "r²SCAN", "program": "our DFT code", "energy_above_hull_meV_per_atom": 0, "magnetic_order": "ferromagnetic"}, "notes_on_the_results": {"notes": ["Within 1.5 eV of the Fermi level the density of states, per eV and atom and averaged over about 0.1 eV, is highest (1.79) at +1.25 eV. Within 1.5 eV of the Fermi level it is lowest (0.15) at +0.65 eV."]}, "run_times": {"this_property": ["Our DFT code, r²SCAN single point with density of states (16 atoms, 10×10×10 k-mesh, 19×19×19 k-mesh for the density of states, spin-polarised): 4.5 min on 16 vCPUs (AMD EPYC)."]}}